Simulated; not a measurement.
{"formula": "(N2H6)(H2PO4)2", "space_group": "P2_1/c", "property": "Bader charges", "method": {"name": "r²SCAN+rVV10, with Bader's analysis of the density", "program": "our DFT code", "known_error": "In our tests on over 100 crystals, our DFT code's and VASP's mean charges of an element differed by 0.01 e in the median, and by about 0.3 e at most, in perchlorates, where our DFT code's match a calculation with all the electrons."}, "notes": ["Sites are numbered by element in the order of the structure's list, and are given only where an element's atoms differ by 0.05 e or more.", "A Bader charge is not an oxidation state: in a salt it's usually smaller, and in an alloy it also counts how the atoms share the space.", "Our own script averages the atoms' charges, and gives any maximum of the density on a bond between two like atoms of a non-metal or metalloid to those atoms.", "The remaining notes are on the crystal's structure and ground state.", "In a crystal of molecules, the gap in r²SCAN+rVV10 was typically 35 to 45% narrower than by G₀W₀ in our tests."], "structure": {"cell": {"a": 4.416, "b": 7.878, "c": 10.602, "beta": 100.65}, "sites": [["N", "4e", -0.0139, 0.0828, 0.027], ["H", "4e", 0.0548, 0.5476, 0.1382], ["H", "4e", 0.0432, 0.0729, 0.127], ["H", "4e", 0.1452, 0.16, 0.9904], ["H", "4e", 0.2406, 0.6253, 0.5034], ["H", "4e", 0.3425, 0.6557, 0.7995], ["P", "4e", 0.4847, 0.1627, 0.3249], ["O", "4e", 0.2333, 0.5676, 0.0936], ["O", "4e", 0.2224, 0.036, 0.2852], ["O", "4e", 0.415, 0.723, 0.3032], ["O", "4e", 0.4077, 0.1873, 0.9012]], "relaxed_in": "r²SCAN+rVV10", "starting_structure": "a measured one from the Crystallography Open Database"}, "values": {"mean_charges_e": {"N": -0.83, "H": 0.6, "P": 3.87, "O": -1.5}, "charges_of_unlike_sites_e": {"H1": 0.67, "H2": 0.54, "H3": 0.56, "H4": 0.54, "H5": 0.66, "O1": -1.48, "O2": -1.52, "O3": -1.48, "O4": -1.54}, "mean_basin_volumes_Å3": {"N": 11.8, "H": 1.7, "P": 2.9, "O": 16.7}}, "ground_state": {"method": "r²SCAN+rVV10", "program": "our DFT code", "energy_above_hull_meV_per_atom": 63, "magnetic_order": "none"}, "run_times": {"this_property": ["Our DFT code, r²SCAN+rVV10 single point with Bader charges (44 atoms, 120 k-points): 45 s on 16 vCPUs (Intel Xeon)."]}}